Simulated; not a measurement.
{"material": "P6/mmm BaAg₅(11-21) on Pm-3m ErMg(110)", "family": "joints between two conductors", "design": {"substrate": "ErMg", "film": "BaAg5", "fit": 1}, "method": "One abrupt interface between two stoichiometric slabs in vacuum, at 0 K, with the film strained to the substrate. Indices are on the axes of each space group's standard setting. Each crystal was relaxed beforehand in r²SCAN+rVV10 in VASP. The learned potential PET-MAD ranked its faces and endings, and with D3 chose the arrangement, and but for magnetic metals and some other magnets set the film's thinning and inner displacements and each slab's far face, which DFT holds as they are. r²SCAN+rVV10 in our DFT code (PAW, 480 eV, dipole correction) relaxed up to 6 Å on each side of the interface, and the same atoms of each slab alone, for up to three pairs of endings. The values are those of the pair with the highest work of separation less the cost of its two cuts, which is the potential's less what the bare slabs gain in DFT.", "check_against_measurements": {"summary": "The works were compared with published values for 30 pairs. The 6 pairs of solid elements, whose values rest on estimated surface energies, were 0.27 J/m² off (root mean square), but the 24 of a metal on a carbide, nitride or boride, mostly measured as liquid drops and then raised by 28% (the median by which the solid metals' calculated surface energies exceed their liquids' measured surface tensions), were 1.3 J/m² too high on average, and their differences hardly beat predicting none (1.15 against 1.26 J/m²). The work functions of 41 faces, nearly all of elements, were 0.31 eV off, and 0.11 eV too low on average. Works between other compounds, and the distance, are unchecked. About a fifth of the library was added after this comparison: most of its magnets, ordered alloys and semimetals, every crystal of over 24 atoms, and those with Pr, Nd or a noble gas.", "properties": {"work of separation": {"bar": "missed, with an error in a change of 1.18 J/m², against a bar of 0.45 and 1.44 for predicting no change", "least_change_taken_as_resolved": "1.45 J/m²"}, "contact potential": {"bar": "missed, with an error in a change of 0.41 eV, against a bar of 0.30 and 0.82 for predicting no change", "least_change_taken_as_resolved": "0.45 eV"}}}, "known_limit": "Where our DFT code holds a lanthanide's 4f shell in the core, it uses pslibrary's PAW files with an added f projector. That projector was set by agreement with VASP, so a repeat in VASP isn't wholly independent.", "warnings": ["The 4f electrons of Er are held in the core, as for a trivalent atom, by pslibrary's PAW files with an added f projector that was set by agreement with VASP.", "Nothing tests how far the two crystals would react in time, or whether this interface could be grown. Other faces, endings or oxygen contents can give very different values."], "caution": "Some of these results are doubtful; see the notes after them.", "substrate": {"formula": "ErMg", "space_group": "Pm-3m", "lattice_lengths_A": [3.749, 3.749, 3.749], "face": "(110)", "cells_in_the_ending": 1, "outer_planes_before_relaxing": "ErMg, ErMg at 2.7 Å", "on_the_relaxed_bare_face": "each element's outermost atom lies at a depth of 0.0 Å for Mg and 0.3 Å for Er", "bare_work_function_eV": 3.83}, "film": {"formula": "BaAg5", "space_group": "P6/mmm", "lattice_lengths_A": [5.825, 5.825, 4.541], "face": "(11-21)", "cells_in_the_ending": 1, "outer_planes_before_relaxing": "BaAg₄, Ag at 1.2 Å, BaAg₄ at 2.5 Å", "on_the_relaxed_bare_face": "each element's outermost atom lies at a depth of 0.0 Å for Ba and 0.1 Å for Ag", "note": "The lattice lengths are the unstrained crystal's, and the bare levels the strained film's.", "bare_work_function_eV": 3.33}, "fit": "3 cells of BaAg₅(11-21) on 8 of ErMg(110), with [11-2-6] along [1-10], in 159.0 Å² and 170 atoms; the film is strained by −0.9% and −1.7% in the plane and +1.6% along its normal", "values": {"work_of_separation_J_per_m2": 1.82, "shortest_distance_across_A": 2.68, "contact_potential_eV": -0.49}, "standard_errors": {"work_of_separation_J_per_m2": 0.02, "contact_potential_eV": 0.01, "shortest_distance_across_A": 0.03}, "definitions": {"work_of_separation_J_per_m2": "The energy to part the interface into two relaxed slabs, with the film still strained.", "shortest_distance_across_A": "The shortest distance between an atom of the substrate and one of the film.", "contact_potential_eV": "The film's work function less the substrate's, on the bare faces that join.", "standard_errors": "Rough allowances for tied endings, a field in a slab, charge in r²SCAN's bands or a semimetal's gap on the k-mesh. They aren't statistical, and leave out the method's own error."}, "search": ["the learned potential PET-MAD, with D3's dispersion, relaxed 32 placings of 2 pairs of endings, and has a work of separation of 1.81 J/m² for this one", "ErMg ends, before relaxing and in one cell of its face, in ErMg, ErMg at 2.7 Å", "BaAg₅ ends, before relaxing and in one cell of its face, in BaAg₄, Ag at 1.2 Å, BaAg₄ at 2.5 Å", "the potential has no spin, and was given Y in place of Er"], "other_endings": ["in the same DFT with BaAg₅ ending in Ag, BaAg₄ at 1.2 Å, Ag at 2.5 Å, which ranks 0.04 J/m² behind: contact potential −0.52 eV and work of separation 1.78 J/m², with a bare work function of 3.31 eV for BaAg₅ and Ag–Mg nearest across (its joined cell's furthest atom, of Ag, moved 0.58 Å)", "another pair of endings ties with the first, in this ranking or in the potential's alone, so its values could have come first"], "bonding": "shortest distance across 2.68 Å (Ag–Mg, the film's atom first); contacts within 1.17 times their covalent radii and 0.7 Å of both atoms' shortest: Ag–Mg 9.4 per nm² at 2.68–3.19 Å, Ag–Er 12.6 per nm² at 2.86–3.55 Å, Ba–Mg 1.9 per nm² at 3.26–3.40 Å, Ba–Er 1.3 per nm² at 3.59–3.60 Å", "structure": {"cell_A": [[0.0, 10.602, 0.0], [-14.994, -5.301, 0.0], [0.0, 0.0, 38.4]], "symbols": "Er Mg Er Mg Er Mg Er Mg Er Mg Er Mg Er Mg Er Mg Er Mg Er Mg Er Mg Er Mg Er Mg Er Mg Er Mg Er Mg Er Mg Er Mg Er Mg Er Mg Er Mg Er Mg Er Mg Er Mg Er Mg Er Mg Er Mg Er Mg Er Mg Er Mg Er Mg Er Mg Er Mg Er Mg Er Mg Er Mg Er Mg Er Mg Er Mg Er Mg Ag Ba Ag Ag Ag Ag Ag Ba Ag Ag Ag Ag Ag Ba Ag Ag Ag Ag Ag Ba Ag Ag Ag Ag Ag Ba Ag Ag Ag Ag Ag Ba Ag Ag Ag Ag Ag Ba Ag Ag Ag Ag Ag Ba Ag Ag Ag Ag Ag Ba Ag Ag Ag Ag Ag Ba Ag Ag Ag Ag Ag Ba Ag Ag Ag Ag Ag Ba Ag Ag Ag Ag Ag Ba Ag Ag Ag Ag Ag Ba Ag Ag Ag Ag Ag Ba Ag Ag Ag Ag", "substrate_atoms": 80, "positions_from_the_learned_potential_A": [[-11.25, -0.01, 7.31], [-9.37, 2.64, 7.16], [-11.25, 2.65, 9.85], [-9.37, 0.0, 9.93], [-11.25, -0.0, 12.58], [-9.37, 2.65, 12.58], [-11.25, 2.66, 15.31], [-9.38, 0.0, 15.25], [-11.23, 0.13, 17.99], [-9.23, 2.58, 17.93], [-11.25, 5.29, 7.31], [-9.37, -2.66, 7.16], [-11.25, -2.65, 9.85], [-9.37, 5.3, 9.93], [-11.25, 5.3, 12.58], [-9.37, -2.65, 12.58], [-11.22, -2.61, 15.34], [-9.39, 5.35, 15.35], [-11.08, 5.3, 18.25], [-9.2, -2.65, 17.93], [-7.5, -0.01, 7.31], [-5.62, 2.64, 7.16], [-7.5, 2.65, 9.85], [-5.62, 0.0, 9.93], [-7.5, 0.0, 12.58], [-5.62, 2.65, 12.58], [-7.58, 2.67, 15.15], [-5.62, 0.1, 15.13], [-7.41, -0.01, 17.76], [-5.63, 2.63, 17.44], [-7.5, 5.29, 7.31], [-5.62, 7.94, 7.16], [-7.5, 7.95, 9.85], [-5.62, 5.3, 9.93], [-7.5, 5.3, 12.58], [-5.62, 7.95, 12.58], [-7.43, 7.95, 15.26], [-5.62, 5.23, 15.26], [-7.42, 5.23, 17.99], [-5.62, 7.91, 18.12], [-3.75, -0.01, 7.31], [-1.88, 2.64, 7.16], [-3.75, 2.65, 9.85], [-1.87, 0.0, 9.93], [-3.75, 0.0, 12.58], [-1.87, 2.65, 12.58], [-3.66, 2.67, 15.15], [-1.86, -0.0, 15.24], [-3.83, -0.01, 17.75], [-1.99, 2.58, 17.95], [-3.75, 5.29, 7.31], [-1.88, 7.94, 7.16], [-3.75, 7.95, 9.85], [-1.87, 5.3, 9.93], [-3.75, 5.3, 12.58], [-1.87, 7.95, 12.58], [-3.82, 7.95, 15.26], [-1.85, 5.35, 15.34], [-3.82, 5.22, 17.99], [-2.05, 7.95, 17.94], [-0.0, 10.59, 7.31], [-13.12, -2.66, 7.16], [-0.0, 2.65, 9.85], [-13.12, 5.3, 9.93], [0.0, 0.0, 12.58], [-13.12, -2.65, 12.58], [-0.01, 2.66, 15.3], [-13.05, 5.33, 15.38], [-0.02, 0.12, 17.97], [-13.04, -2.64, 17.98], [-0.0, 5.29, 7.31], [-13.12, 2.64, 7.16], [-0.0, 7.95, 9.85], [-13.12, 0.0, 9.93], [0.0, 5.3, 12.58], [-13.12, 2.65, 12.58], [-0.03, 7.99, 15.34], [-13.18, 0.03, 15.4], [-0.17, 5.31, 18.25], [-13.2, 2.66, 17.98], [-0.62, 7.52, 31.24], [-0.62, 4.14, 30.64], [-12.22, -1.04, 30.34], [-4.02, 4.26, 30.34], [-13.08, -3.72, 30.26], [-3.16, 1.58, 30.26], [-0.62, 0.89, 29.13], [-0.62, 8.04, 27.87], [-2.22, 2.78, 27.86], [-14.01, -2.52, 27.86], [-13.1, 0.1, 27.85], [-3.14, 5.4, 27.85], [-0.62, 4.7, 26.63], [-0.62, 1.27, 25.39], [-2.29, 6.57, 25.39], [-13.95, 1.27, 25.39], [-3.12, 3.92, 25.39], [-13.12, -1.38, 25.39], [-0.64, 8.52, 24.23], [-0.7, 5.07, 22.93], [-12.39, -0.18, 23.0], [-4.13, 5.07, 22.59], [-13.16, -2.84, 22.97], [-3.09, 2.46, 22.92], [-0.57, 1.7, 21.84], [-10.77, -1.98, 20.88], [-2.21, 3.64, 20.39], [-14.09, -1.79, 20.37], [-13.05, 0.82, 20.4], [-13.2, -4.48, 20.38], [-5.62, 2.22, 31.24], [-5.62, -1.16, 30.64], [-2.22, 9.56, 30.34], [-9.02, -1.04, 30.34], [-3.08, 6.88, 30.26], [-8.16, 6.88, 30.26], [-5.62, 6.19, 29.13], [-5.62, 2.74, 27.87], [-7.22, -2.52, 27.86], [-4.02, 8.08, 27.86], [-3.1, 0.1, 27.85], [-8.13, 0.1, 27.85], [-5.62, -0.61, 26.63], [-5.62, 6.57, 25.39], [-7.28, 1.27, 25.39], [-3.96, 1.27, 25.39], [-8.12, -1.38, 25.39], [-3.12, 9.22, 25.39], [-5.62, 3.2, 24.15], [-5.62, -0.51, 22.97], [-2.38, -0.21, 22.91], [-8.87, -0.22, 22.91], [-3.2, 7.69, 22.89], [-8.06, 7.68, 22.89], [-5.62, 6.43, 20.56], [-0.48, 8.65, 20.88], [-7.25, -1.7, 20.27], [-4.01, 8.91, 20.27], [-2.54, 0.77, 20.23], [-2.73, 6.37, 20.39], [-10.62, -3.08, 31.24], [-10.62, 4.14, 30.64], [-7.22, 4.26, 30.34], [-14.01, 4.26, 30.34], [-8.08, 1.58, 30.26], [-13.15, 1.58, 30.26], [-10.62, 0.89, 29.13], [-10.62, -2.57, 27.87], [-12.22, 2.78, 27.86], [-9.02, 2.78, 27.86], [-8.1, 5.4, 27.85], [-13.13, 5.4, 27.85], [-10.62, 4.7, 26.63], [-10.62, 1.27, 25.39], [-12.28, -4.03, 25.39], [-8.95, 6.57, 25.39], [-13.12, 3.92, 25.39], [-8.12, 3.92, 25.39], [-10.61, -2.08, 24.23], [-10.54, 5.06, 22.94], [-7.12, 5.07, 22.61], [-13.83, 5.13, 22.99], [-8.16, 2.45, 22.92], [-13.09, 2.46, 22.97], [-10.68, 1.7, 21.83], [-5.64, 2.63, 20.71], [-12.17, 3.52, 20.39], [-9.05, 3.63, 20.39], [-8.51, 6.35, 20.41], [-8.71, 0.76, 20.24]], "relaxed_positions_A": [[-11.25, -0.01, 7.31], [-9.37, 2.64, 7.16], [-11.25, 2.65, 9.85], [-9.37, 0.0, 9.93], [-11.25, 0.0, 12.58], [-9.37, 2.65, 12.58], [-11.24, 2.65, 15.26], [-9.37, -0.0, 15.22], [-11.23, 0.11, 17.9], [-9.26, 2.57, 17.87], [-11.25, 5.29, 7.31], [-9.37, -2.66, 7.16], [-11.25, -2.65, 9.85], [-9.37, 5.3, 9.93], [-11.25, 5.3, 12.58], [-9.37, -2.65, 12.58], [-11.21, -2.61, 15.34], [-9.38, 5.34, 15.32], [-11.1, 5.31, 18.19], [-9.2, -2.68, 17.87], [-7.5, -0.01, 7.31], [-5.62, 2.64, 7.16], [-7.5, 2.65, 9.85], [-5.62, 0.0, 9.93], [-7.5, 0.0, 12.58], [-5.62, 2.65, 12.58], [-7.58, 2.66, 15.11], [-5.62, 0.08, 15.12], [-7.42, -0.04, 17.72], [-5.62, 2.62, 17.41], [-7.5, 5.29, 7.31], [-5.62, 7.94, 7.16], [-7.5, 7.95, 9.85], [-5.62, 5.3, 9.93], [-7.5, 5.3, 12.58], [-5.62, 7.95, 12.58], [-7.43, 7.95, 15.22], [-5.62, 5.23, 15.24], [-7.44, 5.23, 17.94], [-5.62, 7.89, 18.03], [-3.75, -0.01, 7.31], [-1.88, 2.64, 7.16], [-3.75, 2.65, 9.85], [-1.87, 0.0, 9.93], [-3.75, 0.0, 12.58], [-1.87, 2.65, 12.58], [-3.66, 2.66, 15.12], [-1.88, -0.01, 15.21], [-3.82, -0.03, 17.71], [-1.97, 2.57, 17.88], [-3.75, 5.29, 7.31], [-1.88, 7.94, 7.16], [-3.75, 7.95, 9.85], [-1.87, 5.3, 9.93], [-3.75, 5.3, 12.58], [-1.87, 7.95, 12.58], [-3.82, 7.95, 15.22], [-1.86, 5.34, 15.32], [-3.8, 5.22, 17.94], [-2.05, 7.92, 17.86], [-0.0, 10.59, 7.31], [-13.12, -2.66, 7.16], [-0.0, 2.65, 9.85], [-13.12, 5.3, 9.93], [0.0, 0.0, 12.58], [-13.12, -2.65, 12.58], [-0.01, 2.64, 15.26], [-13.05, 5.33, 15.35], [-0.01, 0.11, 17.89], [-13.06, -2.65, 17.9], [-0.0, 5.29, 7.31], [-13.12, 2.64, 7.16], [-0.0, 7.95, 9.85], [-13.12, 0.0, 9.93], [0.0, 5.3, 12.58], [-13.12, 2.65, 12.58], [-0.03, 7.99, 15.33], [-13.18, 0.03, 15.35], [-0.15, 5.31, 18.2], [-13.18, 2.65, 17.9], [-0.63, 7.6, 31.2], [-0.64, 4.22, 30.59], [-12.23, -0.96, 30.3], [-4.03, 4.34, 30.29], [-13.09, -3.64, 30.21], [-3.17, 1.66, 30.21], [-0.63, 0.96, 29.08], [-0.64, 8.11, 27.83], [-2.24, 2.86, 27.81], [-14.03, -2.45, 27.81], [-13.11, 0.17, 27.8], [-3.15, 5.47, 27.8], [-0.64, 4.77, 26.59], [-0.64, 1.35, 25.34], [-2.3, 6.65, 25.35], [-13.96, 1.34, 25.34], [-3.14, 3.99, 25.35], [-13.13, -1.31, 25.35], [-0.64, 8.58, 24.19], [-0.71, 5.08, 22.89], [-12.38, -0.13, 22.94], [-4.13, 5.14, 22.6], [-13.16, -2.79, 22.93], [-3.09, 2.51, 22.89], [-0.58, 1.74, 21.79], [-10.77, -1.97, 20.79], [-2.19, 3.63, 20.33], [-14.08, -1.79, 20.31], [-13.01, 0.81, 20.3], [-13.24, -4.49, 20.3], [-5.63, 2.29, 31.2], [-5.64, -1.08, 30.59], [-2.24, 9.64, 30.3], [-9.03, -0.96, 30.29], [-3.1, 6.96, 30.21], [-8.17, 6.96, 30.21], [-5.63, 6.27, 29.08], [-5.63, 2.81, 27.83], [-7.24, -2.44, 27.81], [-4.03, 8.16, 27.81], [-3.12, 0.17, 27.8], [-8.15, 0.17, 27.8], [-5.63, -0.53, 26.59], [-5.63, 6.65, 25.34], [-7.3, 1.34, 25.35], [-3.97, 1.34, 25.34], [-8.13, -1.31, 25.35], [-3.13, 9.3, 25.35], [-5.63, 3.25, 24.09], [-5.63, -0.51, 22.91], [-2.36, -0.16, 22.86], [-8.9, -0.16, 22.86], [-3.13, 7.74, 22.85], [-8.14, 7.73, 22.85], [-5.63, 6.29, 20.38], [-0.48, 8.64, 20.8], [-7.25, -1.73, 20.18], [-4.01, 8.89, 20.19], [-2.51, 0.75, 20.15], [-2.76, 6.35, 20.36], [-10.63, -3.01, 31.2], [-10.63, 4.22, 30.59], [-7.23, 4.34, 30.3], [-14.03, 4.34, 30.29], [-8.09, 1.66, 30.21], [-13.17, 1.66, 30.21], [-10.63, 0.96, 29.08], [-10.63, -2.49, 27.83], [-12.23, 2.86, 27.81], [-9.03, 2.86, 27.81], [-8.12, 5.47, 27.8], [-13.15, 5.47, 27.8], [-10.63, 4.77, 26.59], [-10.63, 1.35, 25.34], [-12.3, -3.96, 25.35], [-8.97, 6.65, 25.34], [-13.13, 3.99, 25.35], [-8.13, 4.0, 25.35], [-10.63, -2.02, 24.18], [-10.56, 5.07, 22.89], [-7.13, 5.14, 22.59], [-13.88, 5.17, 22.95], [-8.17, 2.51, 22.88], [-13.09, 2.51, 22.93], [-10.67, 1.73, 21.79], [-5.63, 2.66, 20.67], [-12.16, 3.51, 20.31], [-9.06, 3.62, 20.32], [-8.5, 6.34, 20.36], [-8.75, 0.74, 20.14]], "largest_force_eV_per_A": 0.038}, "notes_on_the_results": {"warnings": ["The joined cell has rearranged, moving an atom of Ag in BaAg₅ by 1.4 Å, and another search could end elsewhere."]}, "run_times": ["structure search with the learned potential PET-MAD and D3 (170 atoms): 139 s on 16 vCPUs (AMD EPYC).", "r²SCAN+rVV10 relaxation of a slab in our DFT code, 5 runs (80 to 170 atoms): 82 to 1,314 s each on 16 vCPUs (Intel Xeon).", "r²SCAN+rVV10 single point of a slab in our DFT code, 5 runs (80 to 170 atoms): 127 to 784 s each on 16 vCPUs (Intel Xeon)."]}